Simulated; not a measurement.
{"formula": "K2O2", "space_group": "Cmce", "property": "relaxed structure and ground state", "method": {"name": "PBEsol", "program": "dft", "in_general": "The crystal is relaxed with density functional theory in a plane-wave PAW code, using PBEsol, a GGA functional, with spin. DFT starts from a learned potential's guess (PET-MAD or PET-OMat) where that lies near the starting structure, and from the starting structure too where the guess goes far. A few collinear magnetic orders are tried wherever a moment survives, and the relaxation keeps the starting symmetry unless such an order lowers it. All this is at 0 K, for perfectly ordered crystals, without zero-point energy, spin–orbit coupling, a Hubbard U or long-range dispersion forces."}, "notes": ["Its formula, as written here, counts as 2 formula units."], "values": {"volume_Å3_per_atom": 18.49, "density_g_per_cm3": 2.47, "formation_energy_eV_per_atom": -1.106, "band_gap_eV": 2.5, "least_direct_gap_eV": 2.58, "magnetic_order": "none"}, "structure": {"cell": {"a": 6.665, "b": 6.915, "c": 6.42}, "sites": [["K", "8e", 0.25, 0.1595, 0.25], ["O", "8f", 0, 0.0869, 0.5691]], "relaxed_in": "PBEsol", "starting_structure": "a measured one from the Crystallography Open Database", "before_relaxation": {"space_group": "Cmce", "cell": {"a": 6.736, "b": 7.001, "c": 6.479}, "sites": [["K", "8e", 0.25, 0.16, 0.25], ["O", "8f", 0, 0.088, 0.566]]}}, "measured": ["Measured at an unlisted temperature: a = 6.736 Å, b = 7.001 Å and c = 6.479 Å (Wyckoff, Crystal Structures, volume 1, 1963; COD 9008989). The relaxed volume is 3.2% smaller. In the measured cell, the relaxed fractional coordinates put every atom within 0.03 Å of its measured place."], "notes_on_the_results": {"notes": ["Relaxed K₂O₂ (its formula unit is taken as KO): space group Cmce, 8 atoms in the primitive cell, 18.49 Å³ per atom, 2.47 g/cm³", "Neighbours: K has 6 O (2 at 2.65, 2 at 2.68 and 2 at 2.69 Å). O has 1 O at 1.49 Å and 6 K (2 at 2.65, 2 at 2.68 and 2 at 2.69 Å). The shortest K–K distance is 3.33 Å.", "Formation energy: −1.106 eV per atom, from bcc K (space group Im-3m) and O₂ molecules.", "Magnetism: no moments survive from a start with parallel spins.", "Band gap (PBEsol): 2.50 eV, indirect, from the zone-boundary point k = (0, 1, 0) to a point near k = (0, 0.31, 0). The least direct gap is 2.58 eV, at a point near k = (0, 0.31, 0). Here k is in the reciprocal axes of the conventional cell."]}, "run_times": {"this_calculation": ["PBEsol single point, 2 runs (8 atoms): 5 s (72 k-points, spin-polarised) and 5 s (256 k-points) on 4 vCPUs (AMD EPYC).", "PBEsol relaxation (8 atoms, 72 k-points, 5 steps): 4 s on 4 vCPUs (AMD EPYC).", "PBEsol single point with band energies, 3 runs (8 atoms, 72 k-points): from 4 s (bands at 7 k-points) to 9 s (bands at 101 k-points) on 4 vCPUs (AMD EPYC), summing to 18 s.", "Together these used 2.1 vCPU-minutes."]}}